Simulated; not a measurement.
{"formula": "Zr5SiSb2", "space_group": "I4/mcm", "property": "electric field gradients and quadrupole couplings", "method": {"name": "r²SCAN", "program": "dft", "known_error": "In our tests on 74 crystals, 83 quadrupole couplings of various elements lay typically 10% from the measured ones, and within 25% four times in five, though small ones can be far off."}, "notes": ["The gradients are for atoms at rest. Vzz is the tensor's principal value of largest size. A coupling is the size of eQVzz/h, for the isotope's tabulated quadrupole moment Q (Stone, IAEA, INDC(NDS)-0833, 2021). A site's number counts its element's sites in the structure's order.", "Spin–orbit coupling is left out, which can move the gradients at and beside Sb. In our tests it moved some heavy elements' by next to nothing, and Bi's in Bi₂Se₃ by over half."], "caution": "Some of these results are doubtful; see the notes after them.", "structure": {"cell": {"a": 11.082, "c": 5.47}, "sites": [["Zr", "4b", 0, 0.5, 0.25], ["Zr", "16k", 0.0745, 0.2078, 0], ["Si", "4a", 0, 0, 0.25], ["Sb", "8h", 0.1639, 0.6639, 0]], "relaxed_in": "r²SCAN", "starting_structure": "a guess, made by putting other elements into another crystal's structure, and relaxing or resizing it with learned potentials"}, "values": {"sites": {"Zr1": {"Vzz_1e21_V_per_m2": 6.98, "asymmetry": 0.0, "isotope": "91Zr", "quadrupole_coupling_size_MHz": 29.7, "highest_NQR_line_MHz": 8.91}, "Zr2": {"Vzz_1e21_V_per_m2": 2.37, "asymmetry": 0.66, "isotope": "91Zr", "quadrupole_coupling_size_MHz": 10.1, "highest_NQR_line_MHz": 2.82}, "Si": {"Vzz_1e21_V_per_m2": 4.41, "asymmetry": 0.0}, "Sb": {"Vzz_1e21_V_per_m2": 12.1, "asymmetry": 0.98, "isotope": "121Sb", "quadrupole_coupling_size_MHz": 159, "highest_NQR_line_MHz": 42.1}}}, "ground_state": {"method": "r²SCAN", "program": "dft", "energy_above_hull_meV_per_atom": 0, "magnetic_order": "none"}, "notes_on_the_results": {"notes": ["By Löwdin's projections, Sb's p orbital along the axis of Vzz holds 1.21 electrons, and the two across it 1.25 each on average. These counts move charge from anions to cations, so they compare only between sites with like neighbours, and to about 0.03 electron. In our tests an imbalance of under 0.2 electron followed the gradient poorly.", "At Zr1, Zr2 and Si, a coarser mesh of k-points may change the gradient by up to a quarter, or by 0.04 × 10²¹ V/m² where it is small.", "Where the asymmetry is near 1, Vzz's sign and axis say little."]}, "run_times": {"this_property": ["r²SCAN single point with electric field gradients, 2 runs (16 atoms): 11 s (320 k-points) and 17 s (648 k-points) on 16 vCPUs (AMD EPYC).", "r²SCAN single point (16 atoms, 320 k-points): 14 s on 16 vCPUs (AMD EPYC).", "Together these used 11 vCPU-minutes."]}}